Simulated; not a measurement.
{"formula": "CaAu2Zn3", "space_group": "C2/m", "property": "relaxed structure and formation energy", "method": {"name": "r²SCAN", "program": "our DFT code", "known_error": "On alloys and other crystals with few anions or none in our tests, it missed measured formation enthalpies by 0.05 eV per atom and volumes by 1.5% on average. Its competing phases and elements may have used any of our builds. Put on one zero, their energies agreed within 0.13 meV per atom in nine of ten, but about one magnetic run in fifty ended in another state."}, "notes": ["A learned potential took the relaxation's first steps, and DFT finished it. No distortion of lower symmetry was looked for, except any that an order of spins or orbitals brings, so the crystal may be unstable against one.", "The values with spin–orbit coupling rest on a further run, with no atom moved. All the others leave it out. In our tests on six compounds, our DFT code and VASP differed by 0.01 eV per atom on average in the coupling's effect on the formation energy.", "The hull is built from a list of measured and predicted phases of these elements, in the same method. Most of those were relaxed by a learned potential and then loosely by DFT, which in a few left the potential's cell as it was.", "In our tests the cohesive energies of 22 transition metals missed by 0.4 eV per atom on average, and a compound carries its elements' errors in proportion.", "The states at the Fermi level are averaged over about 0.1 eV.", "A label such as Au1 counts that element's sites, in the structure's order.", "The formation energy is relative to fcc Ca, fcc Au and hcp Zn."], "structure": {"cell": {"a": 15.201, "b": 4.297, "c": 8.083, "beta": 117.54}, "sites": [["Ca", "4i", 0.147, 0, 0.0744], ["Au", "4i", 0.1911, 0, 0.6774], ["Au", "4i", 0.4807, 0, 0.8211], ["Zn", "4i", 0.0192, 0, 0.3589], ["Zn", "4i", 0.3106, 0, 0.5306], ["Zn", "4i", 0.3978, 0, 0.3131]], "relaxed_in": "r²SCAN", "before_relaxation": {"source": "a calculated one from the Alexandria database", "space_group": "C2/m", "cell": {"a": 15.741, "b": 4.187, "c": 8.199, "beta": 116.88}, "sites": [["Ca", "4i", 0.1448, 0, 0.0545], ["Au", "4i", 0.203, 0, 0.7022], ["Au", "4i", 0.4763, 0, 0.8199], ["Zn", "4i", 0.0366, 0, 0.3834], ["Zn", "4i", 0.3105, 0, 0.5287], ["Zn", "4i", 0.4016, 0, 0.3137]]}}, "values": {"formation_energy_eV_per_atom": -0.422, "energy_above_hull_meV_per_atom": 61, "cohesive_energy_eV_per_atom": 2.65, "band_gap_eV": 0.0, "states_at_fermi_level_per_eV_per_atom": 0.29, "unenhanced_sommerfeld_coefficient_mJ_per_K2_per_mol_of_atoms": 0.69, "density_g_per_cm3": 8.94, "volume_Å3_per_atom": 19.51, "magnetic_order": "none", "formation_energy_with_spin_orbit_eV_per_atom": -0.437, "band_gap_with_spin_orbit_eV": 0.0, "states_at_fermi_level_with_spin_orbit_per_eV_per_atom": 0.3, "dimensions_of_bonding": 3, "is_polar": false, "nearest_neighbours_Å": {"Au–Zn": 2.54, "Ca–Au": 3.18}, "neighbours": {"Ca": "7 Au at 3.18 to 3.57 Å and 8 Zn at 3.24 to 3.65 Å", "Au1": "7 Zn (6 at 2.56 to 2.72 and 1 at 3.07 Å) and 3 Ca (2 at 3.18 and 1 at 3.57 Å)", "Au2": "4 Zn (1 at 2.54, 1 at 2.57 and 2 at 2.60 Å), 1 Au at 2.67 Å and 4 Ca (2 at 3.23 and 2 at 3.26 Å)", "Zn1": "4 Au (2 at 2.60, 1 at 2.69 and 1 at 3.07 Å), 7 Zn (3 at 2.60 to 2.74 and 4 at 3.16 to 3.19 Å) and 2 Ca at 3.24 and 3.63 Å", "Zn2": "4 Au (1 at 2.57, 1 at 2.59 and 2 at 2.72 Å), 5 Zn (1 at 2.65, 2 at 2.72 and 2 at 3.16 Å) and 1 Ca at 3.36 Å", "Zn3": "3 Au (1 at 2.54 and 2 at 2.56 Å), 6 Zn (3 at 2.65 to 2.74 and 3 at 3.18 to 3.19 Å) and 3 Ca (1 at 3.38 and 2 at 3.59 Å)"}, "lowest_mixture_of_other_formulas": [{"formula": "CaAu2Zn4", "space_group": "P4_2/mnm", "share_of_atoms": 0.583, "formation_energy_eV_per_atom": -0.439, "structure_is_from": "Alexandria"}, {"formula": "CaAu2Zn2", "space_group": "I4/mmm", "share_of_atoms": 0.417, "formation_energy_eV_per_atom": -0.547, "structure_is_from": "OQMD"}], "energy_above_that_mixture_meV_per_atom": 61}, "notes_on_the_results": {"notes": ["Another structure of this formula, one from Alexandria in space group P6/mmm, lies 56 meV per atom below the crystal. That structure has a formation energy of −0.478 eV per atom and 18.3 Å³ per atom, and is listed with 6 atoms in its primitive cell. On its own mesh of k-points, that structure's gap is zero in r²SCAN.", "No lower state came from starting with parallel spins."]}, "run_times": {"relaxation_and_ground_state": ["The learned potential PET-MAD, first guess at the structure, which DFT may not use (12 atoms): 14 s on 4 vCPUs (Intel Xeon).", "Our DFT code, r²SCAN single point, 2 runs (12 atoms): 29 s (144 k-points, light settings) and 37 s (48 k-points, spin-polarised) on 4 vCPUs (Intel Xeon).", "Our DFT code, r²SCAN single point, 3 runs (12 atoms): from 11 s (144 k-points, spin-polarised, light settings) to 19 s (384 k-points) on 16 vCPUs (Intel Xeon), summing to 42 s.", "Our DFT code, r²SCAN relaxation, 2 runs (12 atoms): 33 s (200 k-points, 5 steps) and 39 s (384 k-points, 8 steps) on 16 vCPUs (Intel Xeon).", "Our DFT code, r²SCAN single point with band energies (12 atoms, 200 k-points, bands at 277 k-points): 26 s on 16 vCPUs (Intel Xeon).", "Our DFT code, r²SCAN single point with density of states (12 atoms, 108 k-points, 864-point k-mesh for the density of states): 14 s on 16 vCPUs (Intel Xeon).", "Our DFT code, r²SCAN+SOC single point with density of states (12 atoms, 108 k-points, 864-point k-mesh for the density of states): 91 s on 16 vCPUs (Intel Xeon).", "Together these used 71 vCPU-minutes."]}}